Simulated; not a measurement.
{"formula": "CsNpI6", "space_group": "R-3m", "property": "Bader charges", "method": {"name": "r²SCAN+U (U = 1 eV on Np), with Bader's analysis of the density", "program": "our DFT code", "known_error": "In our tests on over 100 crystals, our DFT code's and VASP's mean charges of an element differed by 0.01 e in the median, and by about 0.3 e at most, in perchlorates, where our DFT code's match a calculation with all the electrons."}, "notes": ["A Bader charge is not an oxidation state: in a salt it's usually smaller, and in an alloy it also counts how the atoms share the space.", "Our own script averages the atoms' charges, and gives any maximum of the density on a bond between two like atoms of a non-metal or metalloid to those atoms.", "Electrons between the atoms, as in an electride, count as an atom's unless the density has a maximum there.", "The values leave out spin–orbit coupling.", "The remaining notes are on the crystal's structure and ground state.", "The ground state's moments on neptunium are the spins alone, without the orbital moments that spin–orbit coupling brings. The real moments on neptunium, and their order, may be quite different, or they may vanish.", "r²SCAN+U can choose the wrong magnetic order, or give one to a crystal that really has none."], "caution": "The crystal's structure or ground state is in some doubt; see the notes after the results.", "values": {"mean_charges_e": {"Cs": 0.87, "Np": 1.93, "I": -0.47}, "mean_basin_volumes_Å3": {"Cs": 43.1, "Np": 21.1, "I": 53.9}}, "structure": {"cell": {"a": 11.175, "c": 10.824}, "sites": [["Cs", "3a", 0, 0, 0], ["Np", "3b", 0, 0, 0.5], ["I", "18h", 0.1243, 0.8757, 0.6632]], "relaxed_in": "r²SCAN+U (U = 1 eV on Np)", "starting_structure": "a calculated one from the Alexandria database"}, "ground_state": {"method": "r²SCAN+U", "program": "our DFT code", "energy_above_hull_meV_per_atom": 113, "magnetic_order": "antiferromagnetic", "kind_of_order_is_decided_in_this_method": false}, "notes_on_the_results": {"notes": ["The remaining notes are on the crystal's structure and ground state.", "The magnetic order is undecided, since the lowest states are too close to rank with confidence.", "In its magnetic order, a distortion strains the crystal by up to 1.5% and shifts atoms by up to 0.07 Å, which is averaged out in the structure that is given.", "The crystal comes out as a metal with its U, which suits insulators: a U favours moments, and an order of charges or orbitals that would open a gap can be missed.", "Spin–orbit coupling takes the ground state's density of states at the Fermi level from 0.43 to 0.59 per eV per atom. So large a change may come from a sharp peak, and is then unreliable."]}, "run_times": {"this_property": ["Our DFT code, r²SCAN+U single point with Bader charges (16 atoms, 144 k-points, spin-polarised): 5.4 min on 16 vCPUs (Intel Xeon)."]}}